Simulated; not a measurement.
{"formula": "SrSn4", "space_group": "Cmcm", "property": "surface energy and work function", "of": {"face": "(1 5 0)", "termination": "SrSn, with 6 Sn at 0.16 Å beneath it as cut"}, "method": {"name": "r²SCAN on a slab", "program": "dft", "known_error": "In our r²SCAN tests, work functions were 0.2 eV too low on average and up to 0.7 (37 faces of 16 crystals), and five elements' mean surface energies within 21% of measurement; compounds' are untested."}, "notes": ["The surface stress is rough: in our test on one face of a metal, it went from 0.8 to 1.9 N/m with the mesh and the thickness.", "The cut breaks 13.5 Sn–Sn (3.07 to 3.45 Å) and 13.5 Sr–Sn (3.46 to 3.67 Å) bonds per nm², for the two new faces together.", "The slab is bare and stoichiometric. A learned potential (PET-OMat) chose its cut and starting positions, from which r²SCAN relaxed it. A reconstruction may have been missed, and no other thickness was tried.", "The values leave out spin–orbit coupling.", "The remaining notes are on the crystal's structure and ground state.", "r²SCAN puts grey tin, the reference for Sn, about 0.1 eV per atom too far below white tin, the metal (against the real difference in Mehl et al., arXiv:2010.07168). So a metal's formation energy can be about 0.1 eV too high for each Sn atom, as our fit to measured intermetallics also finds, with a wide scatter. That changes its energy above the hull only where elemental Sn is a competing phase."], "structure": {"cell": {"a": 4.616, "b": 17.553, "c": 7.158}, "sites": [["Sr", "4c", 0, 0.3877, 0.25], ["Sn", "4a", 0, 0, 0], ["Sn", "4c", 0, 0.5893, 0.25], ["Sn", "8f", 0, 0.1957, 0.0472]], "relaxed_in": "r²SCAN", "starting_structure": "a measured one from the Crystallography Open Database", "slab": {"atoms": 40, "thickness_A": 11.2, "surface_cell": {"a": 7.16, "b": 14.5, "gamma": 90.0}}}, "values": {"surface_energy_J_per_m2": 0.4, "work_function_eV": 3.66, "tensile_surface_stress_averaged_over_directions_N_per_m": 0.4, "outer_atoms_move_out_from_slab_middle_A": {"Sn": -0.3, "Sr": 0.1}}, "ground_state": {"method": "r²SCAN", "program": "dft", "energy_above_hull_meV_per_atom": 69, "magnetic_order": "none"}, "run_times": {"this_property": ["The learned potential PET-OMat, first guess at the structure, which DFT may not use (10 atoms): 13 s on 4 vCPUs (AMD EPYC).", "The learned potential PET-OMat, screening and relaxations of candidate slabs, 3 runs (at most 112 atoms): from 29 s (1 face) to 6.3 min (14 faces) on 16 vCPUs (AMD EPYC), summing to 8.0 min.", "r²SCAN relaxation in a fixed cell, 5 runs (cell with vacuum): from 34 s (20 atoms, 48 k-points, 5 steps) to 2.8 min (40 atoms, 18 k-points, 12 steps) on 16 vCPUs (AMD EPYC), summing to 8.0 min.", "r²SCAN single point, 10 runs: from 26 s (10 atoms, 720 k-points) to 2.1 min (40 atoms, 36 k-points, cell with vacuum) on 16 vCPUs (AMD EPYC), summing to 9.6 min.", "Together these used 6.8 vCPU-hours.", "These runs were for 5 cuts of its faces together."]}}